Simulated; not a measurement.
{"formula": "Ti3VC4", "space_group": "Cmmm", "property": "phonon spectrum", "method": {"name": "harmonic phonons by finite displacements in r²SCAN", "program": "The DFT code for the forces and phonopy 4.13 for the dynamical matrices, with our own scripts for the force constants, their interpolation and the sums", "known_error": "In our tests on crystals that r²SCAN makes metals without moments, the entropy at 298 K was typically 2% from the measured one and at worst 13% too low (13 crystals), the highest optical frequency at Γ, without any longitudinal shift, typically 4% and at worst 14% (14), and the zone's boundary wasn't tested. Those tests had phonopy's usual interpolation, and not this one, which hasn't been tested against measurement. It's least sure for the softest sound waves, which it can make too stiff or too soft, and so for the displacements, above all in layers, chains or molecules."}, "notes": ["The force constants are from frozen waves at 8 distinct wavevectors, on a superlattice that is at least 12 Å across. One further wave was calculated apart, and the interpolation doesn't use it.", "The electrons are smeared by 0.15 eV, which weakens any anomaly that comes from the Fermi surface.", "The sums over the modes are given whether or not the crystal survives to each temperature, and leave out anharmonicity, thermal expansion and the electrons' part.", "The k-points can move a metal's low modes far: in our tests a denser mesh raised one by half in one metal, and made a large imaginary one real in another.", "An instability that the Fermi surface causes between the calculated wavevectors could be missed, as could a weak one to a uniform strain.", "The Debye temperature is that of a Debye spectrum with the same mean frequency, and can lie far from the usual one, which rests on the sound waves.", "Wavevectors q are in the reciprocal axes of the conventional cell. After ≡ comes the shortest equivalent one."], "structure": {"cell": {"a": 6.057, "b": 8.547, "c": 3.025}, "sites": [["Ti", "2a", 0, 0, 0], ["Ti", "4f", 0.25, 0.25, 0.5], ["V", "2b", 0.5, 0, 0], ["C", "4h", 0.2564, 0, 0.5], ["C", "4i", 0, 0.2533, 0]], "relaxed_in": "r²SCAN", "starting_structure": "a calculated one from the Alexandria database"}, "values": {"has_imaginary_modes": false, "highest_frequency_cm-1": 766, "optical_frequencies_at_gamma_cm-1": [197, 225, 246, 267, 294, 297, 348, 442, 462, 511, 514, 538, 567, 569, 583, 585, 618, 623, 635, 729, 766], "frequencies_at_zone_boundary_cm-1": {"q = (1/2, 1/2, 0)": [121, 146, 178, 178, 229, 250, 284, 286, 297, 307, 359, 389, 497, 513, 545, 552, 585, 590, 600, 608, 616, 628, 671, 686], "q = (0, 0, 1/2)": [170, 249, 259, 276, 282, 300, 326, 344, 344, 345, 377, 407, 525, 570, 577, 585, 605, 605, 621, 632, 641, 680, 690, 714], "q = (1, 0, 0) ≡ (0, 1, 0)": [171, 210, 213, 215, 220, 242, 250, 285, 294, 306, 363, 406, 507, 512, 525, 569, 569, 583, 622, 639, 640, 681, 696, 711], "q = (1, 0, 1/2)": [194, 222, 227, 261, 286, 295, 297, 307, 351, 357, 448, 463, 518, 543, 547, 566, 572, 596, 616, 618, 618, 623, 726, 765], "q = (1/2, 1/2, 1/2)": [198, 228, 236, 271, 287, 288, 300, 306, 342, 385, 385, 394, 533, 545, 562, 566, 601, 607, 618, 618, 635, 650, 683, 685]}, "dispersion_cm-1": {"(ζ, 0, 0)": {"ζ = 0": [0, 0, 0, 197, 225, 246, 267, 294, 297, 348, 442, 462, 511, 514, 538, 567, 569, 583, 585, 618, 623, 635, 729, 766], "ζ = 1/4*": [71, 75, 126, 194, 216, 235, 261, 295, 303, 343, 418, 435, 507, 527, 530, 558, 567, 586, 605, 606, 622, 632, 703, 746], "ζ = 1/2*": [120, 139, 202, 207, 208, 239, 246, 283, 327, 337, 371, 375, 503, 514, 549, 550, 583, 588, 601, 613, 629, 650, 659, 707], "ζ = 3/4*": [154, 191, 204, 217, 226, 227, 262, 290, 323, 327, 328, 387, 503, 519, 526, 569, 571, 587, 623, 627, 636, 650, 693, 699], "ζ = 1": [171, 210, 213, 215, 220, 242, 250, 285, 294, 306, 363, 406, 507, 512, 525, 569, 569, 583, 622, 639, 640, 681, 696, 711]}, "(0, ζ, 0)": {"ζ = 0": [0, 0, 0, 197, 225, 246, 267, 294, 297, 348, 442, 462, 511, 514, 538, 567, 569, 583, 585, 618, 623, 635, 729, 766], "ζ = 1/4*": [50, 51, 93, 192, 229, 251, 264, 289, 292, 347, 429, 452, 507, 510, 544, 564, 569, 579, 581, 619, 620, 643, 719, 756], "ζ = 1/2*": [102, 105, 169, 184, 243, 257, 262, 277, 278, 343, 400, 430, 502, 505, 543, 572, 572, 573, 581, 617, 625, 665, 698, 736], "ζ = 3/4*": [153, 162, 187, 223, 248, 252, 254, 267, 281, 329, 373, 412, 504, 508, 531, 569, 570, 579, 619, 619, 635, 684, 689, 718], "ζ = 1": [171, 210, 213, 215, 220, 242, 250, 285, 294, 306, 363, 406, 507, 512, 525, 569, 569, 583, 622, 639, 640, 681, 696, 711]}, "(0, 0, ζ)": {"ζ = 0": [0, 0, 0, 197, 225, 246, 267, 294, 297, 348, 442, 462, 511, 514, 538, 567, 569, 583, 585, 618, 623, 635, 729, 766], "ζ = 1/8*": [70, 76, 123, 211, 229, 249, 279, 289, 310, 344, 426, 446, 515, 527, 528, 564, 571, 589, 606, 617, 618, 632, 713, 750], "ζ = 1/4*": [129, 141, 205, 250, 260, 268, 275, 308, 332, 346, 391, 410, 513, 531, 565, 575, 579, 604, 612, 613, 626, 652, 681, 718], "ζ = 3/8*": [158, 211, 256, 257, 286, 288, 314, 335, 341, 359, 373, 389, 518, 562, 573, 578, 608, 608, 622, 628, 639, 648, 694, 702], "ζ = 1/2": [170, 249, 259, 276, 282, 300, 326, 344, 344, 345, 377, 407, 525, 570, 577, 585, 605, 605, 621, 632, 641, 680, 690, 714]}}, "density_of_states": {"bin_width_cm-1": 40, "percent_of_modes": [0, 0, 1, 2, 5, 7, 9, 10, 7, 6, 3, 0, 4, 8, 10, 16, 6, 5, 1, 0]}, "mean_frequency_cm-1": 443, "mean_frequency_by_element_cm-1": {"Ti": 308, "V": 239, "C": 596}, "debye_temperature_of_the_mean_frequency_K": 850, "widest_gap_cm-1": 34, "branch_groups": [{"branches": 12, "range_cm-1": [0, 463], "kinetic_energy_percent": {"Ti": 72, "V": 25}}, {"branches": 12, "range_cm-1": [497, 766], "kinetic_energy_percent": {"C": 97}}], "zero_point_energy_meV_per_atom": 82.4, "vibrational_free_energy_meV_per_atom": {"50 K": 82, "100 K": 82, "200 K": 77, "298 K": 67, "600 K": 3, "1000 K": -136}, "vibrational_entropy_J_per_K_mol_atoms": {"50 K": 0.2, "100 K": 1.7, "200 K": 7.2, "298 K": 13.1, "600 K": 27.2, "1000 K": 39.1}, "isochoric_heat_capacity_J_per_K_mol_atoms": {"50 K": 0.7, "100 K": 4.3, "200 K": 12.1, "298 K": 17.1, "600 K": 22.5, "1000 K": 24.0}, "isochoric_specific_heat_at_298_K_J_per_g_K": 0.563, "mean_on_site_force_constant_N_per_m": {"Ti": 288, "V": 192, "C": 256}, "rms_displacement_along_one_axis_at_298_K_Å": {"Ti": 0.051, "V": 0.061, "C": 0.057}, "rms_displacement_along_one_axis_at_0_K_Å": {"Ti": 0.036, "V": 0.039, "C": 0.05}, "rms_displacement_by_axis_at_298_K_Å": {"Ti": {"a": 0.051, "b": 0.051, "c": 0.05}, "V": {"a": 0.059, "b": 0.058, "c": 0.065}, "C": {"a": 0.057, "b": 0.057, "c": 0.057}}}, "ground_state": {"method": "r²SCAN", "program": "dft", "energy_above_hull_meV_per_atom": 14, "magnetic_order": "none"}, "notes_on_the_results": {"notes": ["For the interpolation, each force constant is shared among its pair's periodic images, with weights that fall as the seventh power of their distance, and the shares are then adjusted to meet Born and Huang's conditions of rotational invariance and zero stress. That leaves the modes at the superlattice's own wavevectors as they were calculated.", "Calculated apart, the lowest mode is 78 cm⁻¹ at q = (0, 1/3, 0), where the interpolation gives 67.", "The zone's boundary is listed only where a wave doubles the cell. The softest mode there has 84% of its kinetic energy on V and 13% on Ti, and moves the atoms mostly along c. V moves furthest.", "The dispersion's lines are in the reciprocal axes of the conventional cell, and run from Γ up to the wave that doubles the primitive cell. A point with * is interpolated, which is least sure for the lowest branches, and can make a real mode imaginary, or an imaginary one real."]}, "run_times": {"this_property": ["r²SCAN single point, 24 runs: from 17 s (8 atoms, 1,024 k-points) to 10 min (32 atoms, 256 k-points) on 4 vCPUs, summing to 73 min.", "r²SCAN single point, 31 runs: from 9 s (8 atoms, 1,024 k-points) to 5.9 min (48 atoms, 224 k-points) on 16 vCPUs, summing to 36 min.", "r²SCAN single point, 5 runs: from 4 s (16 atoms, 8×8×8 k-mesh) to 8 s (48 atoms, 224 k-points) on one H100 GPU, summing to 27 s.", "phonopy, phonon spectrum and thermal properties from given force constants (8 atoms): 2 s on 4 vCPUs (Intel Xeon).", "phonopy, phonon spectrum and thermal properties from given force constants (8 atoms): 1 s on 1 vCPU (Intel Xeon).", "phonopy, phonon density of states from given force constants (8 atoms): 1 s on 1 vCPU (Intel Xeon).", "phonopy, phonon dispersion from given force constants (8 atoms): 1 s on 1 vCPU (Intel Xeon).", "Together these used 14 vCPU-hours and 27 s of an H100."]}}